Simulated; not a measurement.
{"what": "Modifying a surface, as before an etch: added F, on bare HfN(100)", "coverage": "16 F atoms in the cell, which is 19.6 per nm², or 2 for each (1×1) cell of the unreconstructed face", "series": "The coverage changes, through 1, 2, 4, 6, 8, 12, 16 and 24 in the cell.", "method": "Plane-wave PAW DFT in our DFT code, with a smooth cutoff centred on 570 eV, a shifted 4×4 mesh, a dipole correction, and Gaussian smearing of 0.2 eV, extrapolated to zero. Slabs and gases were relaxed in r²SCAN+rVV10. RPBE and rev-vdW-DF2 are single points on the r²SCAN+rVV10 structures and lattice, and of those only rev-vdW-DF2 has dispersion. The cell keeps the untreated lattice, so a modified layer can be strained. Energies have no zero-point, thermal or spin–orbit terms, and none is a barrier. Each slab's energy had a search for lower electronic states, spin-polarised ones included. Each gas is the lowest of a few shapes, in each functional's own lowest spin, which needn't be the measured ground state.", "starting_surface": "Hf₃₂N₃₂, over 81.5 Å². The slab was cut from the bulk crystal, with 4 atomic layers. The lowest 2 are held at the bulk's places.", "search": "Basin hopping with short anneals, on the learned potentials PET-MAD-XS and PET-MAD-S (1.6), which have no spin, tried 26,936 structures, with the added atoms on the surface, in its bonds and beneath it. From the lowest, 200 more were tried on another learned potential. The lowest structures on like materials and with other added elements were also tried here, first on a learned potential. The surface's own atoms could move, but none was added or lost. A structure didn't count if a molecule had come off, if two like added atoms had bonded, if one lay among the held atoms, or if it stood over 6 Å above the starting top. DFT calculated 20 of them and relaxed 14, with PET-MAD-S choosing the optimiser's steps. DFT ranked them without spin, apart from the few that had a search for lower states, and then tried 18 of the others again with spin. The lowest in this cell needn't be the real surface's form, nor one that it can reach.", "known_errors": "This surface's values haven't been checked against measurements. On elemental metals, r²SCAN+rVV10 overbound 14 measured adatoms by a mean 12% of their bonds (0.41 eV), and RPBE erred by 5%. Against nine measured enthalpies of reactions among main-group gases, the bare electronic energies were off by a mean 2% (0.16 eV) in r²SCAN+rVV10, 8% in RPBE, 5% in rev-vdW-DF2 and 2% in HSE06. Against four of tungsten's fluorides, which also lack spin–orbit coupling, r²SCAN+rVV10 overbound by a mean 7% (0.9 eV). Removal energies haven't been checked against measurements, and aren't etch rates. They can jump by several eV between coverages, with how well the hole heals. Of about 1,600 whose remaining atoms another calculation also reached, a fifth were over 10% lower with the rest in its lowest known form. RPBE's removal energies can be far below the others'. In one test each on Si, TiN and HfO₂, relaxing the slabs in RPBE at its own volume raised them by 1, 5 and 19% (up to 0.65 eV), which closed under a fifth of that difference. A second search, twice as hard and from another seed, ended over 0.05 eV a cell above or below the first in 3 of 78 plain overlayers, and in 33 of 76 rebuilt layers. Those 33 differed by a median 3% of the mean reaction energy (0.04 eV), and four by over 10%. On the same structures and one k-point, VASP differed from our DFT code by a mean 0.7% in both 173 reaction energies (0.01 eV) and 100 removal energies (0.03 eV). Lower structures can still have been missed. A rebuilt layer's shift of levels depends on the structure that its search ended in, which all the methods share. In 76 such layers a second search moved it by a mean 22% (0.24 eV) in r²SCAN+rVV10, and by up to 2 eV, with a change of sign. It moved 78 plain overlayers' shifts by a mean 4%, and seven of those by 0.05 to 0.5 eV.", "doubts": ["Some of these results are doubtful; see the notes after them."], "lowest_structure_in_r²SCAN+rVV10": "Back bonds broken in the cell: 16. Added atoms that lie beneath a neighbour: 8. Atoms other than H, N, O, S and halogens that lie over 1.2 Å from the starting places that they best match: 8 Hf (up to 4.4 Å; 8 lifted by over 1.5 Å, and at most 4.4). With so many moved, another matching of the atoms could give far fewer broken and new bonds. The added atoms have parted a group of 32 of its own atoms from the rest, so which atom came from where is unsure.", "reaction_energies_eV (negative is downhill)": [{"reaction": "1/2 F₂(g) → F(surface)", "mean_from_the_starting_surface": {"r²SCAN+rVV10": -4.85, "RPBE": -4.41, "rev-vdW-DF2": -4.49}, "methods_on_its_sign": "they agree", "mean_from_12_to_16_in_the_cell": {"r²SCAN+rVV10": -4.26, "RPBE": -4.45, "rev-vdW-DF2": -4.03}}, {"reaction": "F(g) → F(surface)", "mean_from_the_starting_surface": {"r²SCAN+rVV10": -5.72, "RPBE": -5.38, "rev-vdW-DF2": -5.66}, "methods_on_its_sign": "they agree"}, {"reaction": "HF(g) → F(surface) + 1/2 H₂(g)", "mean_from_the_starting_surface": {"r²SCAN+rVV10": -2.04, "RPBE": -1.71, "rev-vdW-DF2": -1.78}, "methods_on_its_sign": "they agree"}], "taking_off_an_atom": {"about": "The energy to take one atom of the surface into the gas, alone or with ligands from within 5 Å. PET-MAD-S ranked up to 12 unlike atoms that have enough within that reach, mostly with only their own and the nearest others, and DFT relaxed what the easiest of those left behind. That had no further search, so each value is an upper bound on its reaction's energy in this cell. A lone atom was taken from a modified site. Bonds and moves are net changes, since a like atom can drop into the hole. Only these products were tried.", "from_this_surface": [{"leaves_as": "HfF(g)", "its_unpaired_electrons_in_r²SCAN+rVV10": 1, "energy_eV": {"r²SCAN+rVV10": 7.83, "RPBE": 6.19, "rev-vdW-DF2": 7.56}, "methods_on_the_sign": "they agree", "bonds_cut": {"Hf–N": 5}, "its_ligands": "It had 1 of its 1 ligand already.", "atoms_tried": 1, "largest_move_of_the_rest_Å": 0.24}, {"leaves_as": "HfF₄(g)", "its_unpaired_electrons_in_r²SCAN+rVV10": 0, "energy_eV": {"r²SCAN+rVV10": 4.32, "RPBE": 2.15, "rev-vdW-DF2": 3.71}, "methods_on_the_sign": "they agree", "bonds_cut": {"Hf–N": 5, "Hf–F": 3}, "its_ligands": "It had 1 of its 4 ligands, and took 3 from other atoms.", "atoms_tried": 1, "largest_move_of_the_rest_Å": 0.28, "doubts": ["Some of these results are doubtful; see the notes after them."], "notes_on_the_results": {"doubts": ["In RPBE the program warned of: density in vacuum."]}}, {"leaves_as": "NF₃(g)", "its_unpaired_electrons_in_r²SCAN+rVV10": 0, "energy_eV": {"r²SCAN+rVV10": 17.47, "RPBE": 15.13, "rev-vdW-DF2": 16.17}, "methods_on_the_sign": "they agree", "bonds_cut": {"Hf–N": 5, "Hf–F": 3}, "net_bonds_gained_by_the_rest": {"Hf–F": 1}, "its_ligands": "It had none of its 3 ligands, and took 3 from other atoms.", "atoms_tried": 2, "largest_move_of_the_rest_Å": 1.74, "doubts": ["Some of these results are doubtful; see the notes after them."], "notes_on_the_results": {"doubts": ["In RPBE the program warned of: density in vacuum."]}}], "from_the_starting_surface": [{"leaves_as": "Hf(g)", "its_unpaired_electrons_in_r²SCAN+rVV10": 2, "energy_eV": {"r²SCAN+rVV10": 8.68, "RPBE": 7.59, "rev-vdW-DF2": 8.72}, "methods_on_the_sign": "they agree", "bonds_cut": {"Hf–N": 5}, "atoms_tried": 1, "largest_move_of_the_rest_Å": 0.16}]}, "the_modified_layer": {"about": "All in r²SCAN+rVV10, as means over each group. For the surface's own atoms, two numbers are the values before and after the modification. Bonds are judged by distance. A back bond joins two of the starting surface's atoms, other than H and terminal groups, and counts as broken once it's 25% longer or another atom has gone into it. ICOHP (more negative for a stronger covalent bond, and not a bond energy) and the bond order ICOBI come from our DFT code's own, still provisional projection, and compare only between bonds of the same elements. Bader's charges are left out where their basins are in doubt. Löwdin's depend on the projection, and show only trends.", "added_atoms": [{"atoms": "8 F, bonded to 2 Hf, with at least one of those over 0.6 Å above it", "height_over_those_Å": 0.01, "Bader_charge_e": -0.8, "Löwdin_charge_e": -0.43, "F–Hf": {"length_Å": 2.1, "ICOHP_eV": -4.28, "ICOBI": 0.41}}, {"atoms": "8 F, bonded to 1 Hf", "height_over_those_Å": 1.87, "Bader_charge_e": -0.66, "Löwdin_charge_e": -0.35, "F–Hf": {"length_Å": 1.874, "ICOHP_eV": -7.87, "ICOBI": 0.95}}], "lowest_and_highest_added_atom_over_the_starting_top_Å": [-2.47, 3.98], "mean_distance_to_the_nearest_like_added_atom_Å": {"F": 3.19}, "the_surface's_atoms": [{"atoms": "16 Hf, bonded to 1 F of the added atoms", "rise_Å": -0.11, "Bader_charge_e": [2.02, 2.33], "change_of_Löwdin_charge_e": 0.29, "back_bonds_an_atom": {"before": 5.5, "kept": 5.0, "broken": 0.5}, "kept_back_bonds": {"to": "N", "length_Å": [2.248, 2.249], "ICOHP_eV": [-3.85, -4.07], "ICOBI": [0.519, 0.56]}}, {"atoms": "8 lifted Hf, bonded to 1 F of the added atoms", "rise_Å": 4.44, "Bader_charge_e": [1.95, 2.42], "change_of_Löwdin_charge_e": 0.52, "back_bonds_an_atom": {"before": 6.0, "kept": 5.0, "broken": 1.0}, "kept_back_bonds": {"to": "N", "length_Å": [2.271, 2.301], "ICOHP_eV": [-3.45, -3.54], "ICOBI": [0.431, 0.484]}}], "broken_back_bonds_in_the_cell": 16}, "levels_eV": {"work_function_before_and_after": {"r²SCAN+rVV10": [2.45, 7.14], "RPBE": [2.22, 6.88], "rev-vdW-DF2": [2.84, 7.22]}, "its_change": {"r²SCAN+rVV10": 4.69, "RPBE": 4.66, "rev-vdW-DF2": 4.38}}, "other_structures": {"others_that_r²SCAN+rVV10_relaxed_to_within_0.01_to_0.2_eV_a_cell": 9, "some_with_other_sites_or_bonds (which needn't be the next lowest)": [{"r²SCAN+rVV10_energy_above_this_one_eV_a_cell": 0.04, "added_atoms": "8 F bonded to 2 Hf, with at least one of those over 0.6 Å above it; 4 F bonded to 1 Hf; 4 F bonded to 2 Hf. Broken bonds of the surface's own: 16."}]}, "structure": {"about": "Relaxed in r²SCAN+rVV10, in Cartesian Å, and without its 16 deepest atoms.", "cell": [[9.03, 0.0, 0.0], [0.0, 9.03, 0.0], [0.0, 0.0, 26.0]], "added": ["F 6.77 4.52 12.82", "F 2.25 4.52 12.82", "F 6.77 0.00 12.82", "F 4.51 2.26 12.82", "F 4.51 6.77 12.82", "F 9.03 2.26 12.82", "F 9.03 6.78 12.82", "F 2.26 0.00 12.82", "F 4.51 0.00 6.37", "F 6.77 2.26 6.37", "F 6.77 6.77 6.37", "F 0.00 0.00 6.37", "F 2.26 2.26 6.37", "F 0.00 4.51 6.37", "F 2.26 6.77 6.37", "F 4.51 4.51 6.37"], "others": ["Hf 6.77 4.51 10.95", "Hf 6.77 9.03 10.95", "Hf 0.00 2.26 10.95", "Hf 0.00 6.77 10.95", "Hf 4.52 2.26 10.95", "Hf 2.26 4.51 10.95", "Hf 4.52 6.77 10.95", "Hf 2.26 9.03 10.95", "N 0.00 9.03 10.62", "N 2.26 2.26 10.62", "N 2.26 6.77 10.62", "N 4.52 9.03 10.62", "N 0.00 4.51 10.62", "N 4.52 4.51 10.62", "N 6.77 6.77 10.62", "N 6.77 2.26 10.62", "N 6.77 9.03 8.57", "N 0.00 2.26 8.57", "N 0.00 6.77 8.57", "N 2.26 9.03 8.57", "N 4.52 2.26 8.57", "N 2.26 4.51 8.57", "N 4.52 6.77 8.57", "N 6.77 4.51 8.57", "Hf 4.52 9.03 8.46", "Hf 6.77 2.26 8.46", "Hf 6.77 6.77 8.46", "Hf 4.52 4.51 8.46", "Hf 0.00 4.51 8.46", "Hf 0.00 9.03 8.46", "Hf 2.26 2.26 8.46", "Hf 2.26 6.77 8.46", "Hf 4.51 4.51 4.26", "Hf 6.77 6.77 4.26", "Hf 4.51 0.00 4.26", "Hf 6.77 2.26 4.26", "Hf 0.00 4.51 4.26", "Hf 2.26 6.77 4.26", "Hf 0.00 0.00 4.26", "Hf 2.26 2.26 4.26", "N 6.77 4.51 4.26", "N 0.00 6.77 4.26", "N 6.77 0.00 4.26", "N 0.00 2.26 4.26", "N 2.26 4.51 4.26", "N 4.51 6.77 4.26", "N 2.26 0.00 4.26", "N 4.51 2.26 4.26"]}, "notes_on_the_results": {"doubts": ["An added atom is bonded to a held one, so the slab is thin for this layer.", "In r²SCAN+rVV10 the work function of the slab's held back has moved by -0.42 eV (14%), so the slab is thin for this layer."]}, "run_times": ["r²SCAN+rVV10 relaxation of the starting surface in our DFT code, with other functionals' single points (64 atoms): 7,246 s on 16 vCPUs (Intel Xeon).", "r²SCAN+rVV10 relaxations of a gas in our DFT code, with other functionals' single points, 8 runs (1 to 5 atoms): 29 to 2,175 s each on 8 vCPUs (AMD EPYC, AMD EPYC 9755, Intel Xeon).", "relaxations with the treatment undone, on the learned potential PET-MAD-S (1.6): 21 s on 32 vCPUs (AMD EPYC 9755).", "r²SCAN+rVV10 relaxations of the surfaces that products leave behind, in our DFT code, with other functionals' single points, 2 runs (63 to 76 atoms): 1,274 to 5,734 s each on 32 vCPUs (AMD EPYC, Intel Xeon 6975P-C).", "basin hopping on the learned potentials PET-MAD-XS and PET-MAD-S (1.6), 2 runs (80 atoms): 2,033 to 2,813 s each on 16 vCPUs (AMD EPYC, Intel Xeon).", "random changes to structures, with no calculation: 6 s on 4 vCPUs (Intel Xeon).", "relaxations with a learned potential, and not DFT, 4 runs (80 atoms): 1 to 30 s each on one shared H100.", "r²SCAN+rVV10 relaxations of a coverage's candidates in our DFT code, with other functionals' single points, 2 runs (80 atoms): 4,424 to 13,503 s each on 32 vCPUs (AMD EPYC)."]}